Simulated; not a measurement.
{"series": "infrared bands: on amorphous InGaZnO₄ with 6.9 OH per nm²: first MCl₄ binds at O–H and loses Cl as HCl; and in this step H₂O replaces the grafted group's Cl with OH, releasing HCl", "what_changes": "the central atom M", "about": "These values are gathered from the members' own records, and the series may have further members that aren't given here. A pair of members is compared in the methods that have both. The methods disagree on it if two put it in opposite orders, each by more than any stated margin, and it's otherwise too close to tell if one is within that margin. Signs are counted likewise. A percentage is null where the mean size is within the margin. Agreement between methods doesn't show that they're right.", "quantities": [{"quantity": "the harmonic wavenumber of the mean O–H stretch of OH on A and M, after the step, in cm⁻¹", "methods_and_checks": ["Plane-wave PAW DFT on slabs in VASP 6.6.1, with each method's force constants at its own minimum, for the atoms around the named group alone. In the quantity's name, M stands for an added group's central atom, A for one of the face's own atoms other than C, N, O or a chalcogen, and Hal for a halogen. A mean is over r²SCAN+rVV10's modes of that motion, by our code's assignment, whatever their phase or intensity, so neither it nor a highest mode need be where a member's band peaks. The other methods' modes are matched to those. Anharmonicity, which these values lack, lowers a stretch of H by about 4%, or more if it's hydrogen-bonded. Against 27 measured bands of groups on oxides and nitrides, mostly as powders or films, r²SCAN+rVV10's wavenumbers (with anharmonicity for stretches of H, and otherwise harmonic) are a median 1.5% off, or 27 cm⁻¹, with 11 too high. 25 are within 6%, and the worst is 9% off. Of 24 differences of 20 cm⁻¹ or more between like bands, 19 have the right sign, and their median error is 60%. 2 more measured bands couldn't be matched with a calculated one. 1 hadn't finished, and couldn't turn the verdict. That missed our marks, which were a median of 2.5%, nine in ten within 6%, four signs in five, and differences to 50%."], "members": [{"member": "Hf", "note": "Here it's the mean O–H stretch of OH on Hf and In. Its own record lists a doubt.", "r²SCAN+rVV10": 3759.0, "rev-vdW-DF2": 3631.0, "PBEsol": 3624.0}, {"member": "Zr", "note": "Here it's the mean O–H stretch of OH on In and Zr. Its own record lists a doubt.", "r²SCAN+rVV10": 3812.0, "rev-vdW-DF2": 3682.0, "PBEsol": 3711.0}], "agreement": {"margin": 10.0, "all methods": {"on_each_member's_sign": {"agree": 2, "disagree": 0}, "on_each_pair's_order": {"agree": 1, "disagree": 0}}, "rev-vdW-DF2 against r²SCAN+rVV10": {"on_each_member's_sign": {"agree": 2, "disagree": 0}, "on_each_pair's_order": {"agree": 1, "disagree": 0}, "mean_difference": -129.0, "mean_absolute_difference_as_percent_of_the_mean_size": 3.4, "mean_absolute_difference_in_changes_between_members_as_percent_of_their_mean_size": 3.8}, "PBEsol against r²SCAN+rVV10": {"on_each_member's_sign": {"agree": 2, "disagree": 0}, "on_each_pair's_order": {"agree": 1, "disagree": 0}, "mean_difference": -118.0, "mean_absolute_difference_as_percent_of_the_mean_size": 3.1, "mean_absolute_difference_in_changes_between_members_as_percent_of_their_mean_size": 64.2}}}, {"quantity": "the harmonic wavenumber of the mean O–H stretch of weakly hydrogen-bonded OH on A, after the step, in cm⁻¹", "methods_and_checks": ["Plane-wave PAW DFT on slabs in VASP 6.6.1, with each method's force constants at its own minimum, for the atoms around the named group alone. In the quantity's name, M stands for an added group's central atom, A for one of the face's own atoms other than C, N, O or a chalcogen, and Hal for a halogen. A mean is over r²SCAN+rVV10's modes of that motion, by our code's assignment, whatever their phase or intensity, so neither it nor a highest mode need be where a member's band peaks. The other methods' modes are matched to those. Anharmonicity, which these values lack, lowers a stretch of H by about 4%, or more if it's hydrogen-bonded. Against 27 measured bands of groups on oxides and nitrides, mostly as powders or films, r²SCAN+rVV10's wavenumbers (with anharmonicity for stretches of H, and otherwise harmonic) are a median 1.5% off, or 27 cm⁻¹, with 11 too high. 25 are within 6%, and the worst is 9% off. Of 24 differences of 20 cm⁻¹ or more between like bands, 19 have the right sign, and their median error is 60%. 2 more measured bands couldn't be matched with a calculated one. 1 hadn't finished, and couldn't turn the verdict. That missed our marks, which were a median of 2.5%, nine in ten within 6%, four signs in five, and differences to 50%."], "members": [{"member": "Hf", "note": "Here it's the mean O–H stretch of weakly hydrogen-bonded OH on Ga. Its own record lists a doubt.", "r²SCAN+rVV10": 3697.0, "rev-vdW-DF2": 3551.0, "PBEsol": 3529.0}, {"member": "Zr", "note": "Here it's the mean O–H stretch of weakly hydrogen-bonded OH on Ga. Its own record lists a doubt.", "r²SCAN+rVV10": 3721.0, "rev-vdW-DF2": 3595.0, "PBEsol": 3441.0}], "agreement": {"margin": 10.0, "all methods": {"on_each_member's_sign": {"agree": 2, "disagree": 0}, "on_each_pair's_order": {"agree": 0, "disagree": 1}}, "rev-vdW-DF2 against r²SCAN+rVV10": {"on_each_member's_sign": {"agree": 2, "disagree": 0}, "on_each_pair's_order": {"agree": 1, "disagree": 0}, "mean_difference": -136.0, "mean_absolute_difference_as_percent_of_the_mean_size": 3.7, "mean_absolute_difference_in_changes_between_members_as_percent_of_their_mean_size": 83.3}, "PBEsol against r²SCAN+rVV10": {"on_each_member's_sign": {"agree": 2, "disagree": 0}, "on_each_pair's_order": {"agree": 0, "disagree": 1}, "mean_difference": -224.0, "mean_absolute_difference_as_percent_of_the_mean_size": 6.0, "mean_absolute_difference_in_changes_between_members_as_percent_of_their_mean_size": 466.7}}}]}